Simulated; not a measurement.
{"formula": "Ta2RuPtSn2", "space_group": "I-42d", "property": "infrared spectrum", "method": {"name": "r²SCAN, from the harmonic vibrations at Γ and the Born charges", "program": "dft", "known_error": "In our tests of r²SCAN on 200 measured infrared and Raman lines of 41 crystals, half of the frequencies were within 1.6% and nine in ten within 7%, soft ones worst, but no intensity was compared with a measurement."}, "notes": ["By symmetry, the optical modes are 2A1 + 4B1, seen in Raman spectra alone; 5B2 + 9E, seen in both Raman and infrared spectra; and 4A2, seen in neither.", "The lines are at their harmonic, transverse frequencies. Stability away from Γ wasn't calculated. Intensities are areas, averaged over directions and for a mole of the formula as it's written. A relative one has the largest as 100, and is null where symmetry forbids the line. Brackets give the direction of the field that is absorbed. Only the main shares of the kinetic energy are given.", "The values leave out spin–orbit coupling.", "The remaining notes are on the crystal's structure and ground state.", "In an intermetallic compound, boride, carbide or silicide of a transition metal, the gap in r²SCAN can be too wide as well as too narrow."], "values": {"infrared_active_lines": 14, "strongest_line_cm-1": 241, "its_intensity_km_per_mol": 698, "total_intensity_km_per_mol": 2605, "highest_polar_longitudinal_frequency_cm-1": 268, "lines": [{"frequency_cm-1": 100, "symmetry": "E (⊥ c)", "relative_intensity": 0, "raman_active": true, "kinetic_energy": "Sn 42%, Pt 36%, Ta 15%"}, {"frequency_cm-1": 102, "symmetry": "B2 (∥ c)", "relative_intensity": 0, "raman_active": true, "kinetic_energy": "Sn 48%, Pt 21%, Ta 20%"}, {"frequency_cm-1": 103, "symmetry": "B1", "relative_intensity": null, "raman_active": true, "kinetic_energy": "Sn 45%, Pt 31%, Ta 17%"}, {"frequency_cm-1": 105, "symmetry": "A2", "relative_intensity": null, "raman_active": false, "kinetic_energy": "Ta 61%, Sn 39%"}, {"frequency_cm-1": 113, "symmetry": "A1", "relative_intensity": null, "raman_active": true, "kinetic_energy": "Ta 60%, Sn 40%"}, {"frequency_cm-1": 117, "symmetry": "A2", "relative_intensity": null, "raman_active": false, "kinetic_energy": "Ta 62%, Sn 38%"}, {"frequency_cm-1": 124, "symmetry": "E (⊥ c)", "relative_intensity": 2, "raman_active": true, "kinetic_energy": "Sn 34%, Pt 32%, Ta 29%"}, {"frequency_cm-1": 128, "symmetry": "B1", "relative_intensity": null, "raman_active": true, "kinetic_energy": "Ta 62%, Pt 35%"}, {"frequency_cm-1": 129, "symmetry": "B2 (∥ c)", "relative_intensity": 7, "raman_active": true, "kinetic_energy": "Ta 67%, Pt 28%"}, {"frequency_cm-1": 135, "symmetry": "E (⊥ c)", "relative_intensity": 9, "raman_active": true, "kinetic_energy": "Ta 46%, Pt 37%"}, {"frequency_cm-1": 144, "symmetry": "E (⊥ c)", "relative_intensity": 4, "raman_active": true, "kinetic_energy": "Ta 88%"}, {"frequency_cm-1": 158, "symmetry": "E (⊥ c)", "relative_intensity": 31, "raman_active": true, "kinetic_energy": "Ta 48%, Sn 37%"}, {"frequency_cm-1": 161, "symmetry": "B2 (∥ c)", "relative_intensity": 17, "raman_active": true, "kinetic_energy": "Ta 51%, Sn 42%"}, {"frequency_cm-1": 173, "symmetry": "E (⊥ c)", "relative_intensity": 0, "raman_active": true, "kinetic_energy": "Sn 38%, Pt 29%, Ru 20%"}, {"frequency_cm-1": 193, "symmetry": "E (⊥ c)", "relative_intensity": 23, "raman_active": true, "kinetic_energy": "Sn 55%, Pt 30%"}, {"frequency_cm-1": 194, "symmetry": "B1", "relative_intensity": null, "raman_active": true, "kinetic_energy": "Sn 38%, Pt 34%, Ta 18%"}, {"frequency_cm-1": 198, "symmetry": "B2 (∥ c)", "relative_intensity": 30, "raman_active": true, "kinetic_energy": "Sn 50%, Pt 29%, Ta 17%"}, {"frequency_cm-1": 201, "symmetry": "A2", "relative_intensity": null, "raman_active": false, "kinetic_energy": "Sn 60%, Ta 40%"}, {"frequency_cm-1": 202, "symmetry": "A1", "relative_intensity": null, "raman_active": true, "kinetic_energy": "Sn 60%, Ta 40%"}, {"frequency_cm-1": 203, "symmetry": "A2", "relative_intensity": null, "raman_active": false, "kinetic_energy": "Sn 63%, Ta 37%"}, {"frequency_cm-1": 222, "symmetry": "E (⊥ c)", "relative_intensity": 77, "raman_active": true, "kinetic_energy": "Ru 66%, Sn 27%"}, {"frequency_cm-1": 230, "symmetry": "B2 (∥ c)", "relative_intensity": 71, "raman_active": true, "kinetic_energy": "Ru 61%, Sn 33%"}, {"frequency_cm-1": 241, "symmetry": "E (⊥ c)", "relative_intensity": 100, "raman_active": true, "kinetic_energy": "Ru 74%, Sn 23%"}, {"frequency_cm-1": 242, "symmetry": "B1", "relative_intensity": null, "raman_active": true, "kinetic_energy": "Ru 81%, Sn 16%"}]}, "structure": {"cell": {"a": 6.205, "c": 12.374}, "sites": [["Ta", "8d", 0.2424, 0.25, 0.125], ["Ru", "4a", 0, 0, 0], ["Pt", "4b", 0, 0, 0.5], ["Sn", "8d", 0.7547, 0.25, 0.125]], "relaxed_in": "r²SCAN", "starting_structure": "a calculated one from the Open Quantum Materials Database"}, "ground_state": {"method": "r²SCAN", "program": "dft", "energy_above_hull_meV_per_atom": 0, "magnetic_order": "none"}, "notes_on_the_results": {"notes": ["The Born charges, as means over directions and each element's atoms, are 4.24 for Ta, −7.19 for Ru, −4.89 for Pt and 1.80 for Sn."]}, "run_times": {"this_property": ["r²SCAN DFPT Γ-point phonons, permittivity and Born charges with their ground state (12 atoms, 5×5×5 k-mesh, further k-points of its own for the field's response): 80 s on 16 vCPUs (AMD EPYC)."]}}